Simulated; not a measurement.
{"formula": "FePS3", "space_group": "C2/m", "property": "the gap and the moments in a hybrid functional", "method": {"name": "a hybrid functional, starting from the crystal as relaxed in r²SCAN+rVV10", "program": "dft", "settings": {"hybrid": "PBE0"}, "run_in": "PBE0", "as_run": ["The DFT code calculated the crystal as relaxed in r²SCAN+rVV10, with no atom moved and in its magnetic order, in PBE0, which has 25% exact exchange at every range, with the rest of exchange and correlation from PBE."], "in_general": "Bands and any moments are made self-consistent in the hybrid from the ground state's magnetic order, with atoms held and without spin–orbit coupling. The less a crystal screens, the more exact exchange it needs. In our tests against 125 nonmagnetic solids' measured gaps, HSE06 was mostly nearer where PBE0 gave under 5 eV, which averaged 0.5 too wide. PBE0 was nearer above. Beyond 6.5 eV both fell short. The DFT code gives the levels and the moments, and our own scripts find the band edges among them."}, "notes": ["The DFT code calculated the crystal as relaxed in r²SCAN+rVV10, with no atom moved and in its magnetic order, in PBE0, which has 25% exact exchange at every range, with the rest of exchange and correlation from PBE."], "values": {"band_gap_by_PBE0_in_eV": 3.39}, "structure": {"cell": {"a": 5.864, "b": 10.304, "c": 6.692, "beta": 107.13}, "sites": [["Fe", "4g", 0, 0.1762, 0], ["P", "4i", 0.4473, 0, 0.8291], ["S", "4i", 0.2381, 0, 0.2394], ["S", "8j", 0.2467, 0.3336, 0.2481]], "relaxed_in": "r²SCAN+rVV10", "starting_structure": "a measured one from the Crystallography Open Database"}, "notes_on_the_results": {"notes": ["Band gap (PBE0): 3.39 eV, indirect. The least direct gap is 3.45 eV. That is in the zone of the magnetic cell, which is twice as large as the crystal's primitive cell and folds its bands. r²SCAN+rVV10's own gap is 0.59 eV, and direct.", "Moments in PBE0: Fe 3.52 (3.43 before) μB, with a net moment of 0.00 μB per formula unit."]}, "run_times": {"this_calculation": ["PBE0 single point (20 atoms, 18 k-points, spin-polarised): 5.6 min on 16 vCPUs (AMD EPYC).", "PBE0 single point with band energies, 2 runs (20 atoms, 18 k-points, spin-polarised): 6.4 min (bands at 1 k-point) and 22 min (bands at 9 k-points) on 16 vCPUs.", "Together these used 9.1 vCPU-hours."]}}